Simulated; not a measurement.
{"formula": "BaSnS2", "space_group": "Pmc2_1", "property": "refractive index and optical absorption", "method": {"name": "r²SCAN+rVV10 by independent particles, moved to HSE06's gap, without excitons, local fields, phonons or spin–orbit coupling", "program": "dft", "known_error": "In our tests on 54 crystals with direct gaps over 1.2 eV, it missed the refractive index measured below the gap by 3% on average, while Abbe numbers were about a quarter too high, and absorption near the edge was often only half the measured."}, "notes": ["The onsets share the error of HSE06's gap. In our tests on 150 semiconductors to which it gave 1 to 4 eV, HSE06 missed the measured gap by 0.3 eV on average, and was up to about 1 eV too narrow in ionic ones.", "Coordinates of k are in the reciprocal axes of the conventional cell."], "caution": "The crystal's structure or ground state is in some doubt; see the notes after the results.", "structure": {"cell": {"a": 4.35, "b": 4.349, "c": 11.775}, "sites": [["Ba", "2a", 0, 0.1915, 0], ["Sn", "2b", 0.5, 0.3751, 0.2358], ["S", "2a", 0, 0.2635, 0.7247], ["S", "2b", 0.5, 0.3103, 0.4439]], "relaxed_in": "r²SCAN+rVV10", "starting_structure": "a calculated one from the Open Quantum Materials Database"}, "values": {"refractive_index_at_long_wavelengths": 2.81, "electronic_permittivity": 7.87, "refractive_index_at_589_nm": 3.05, "refractive_index_at_589_nm_by_polarisation": {"along a": 3.55, "along b": 2.73, "along c": 2.85}, "birefringence_at_long_wavelengths": 0.413, "birefringence_at_589_nm": 0.819, "abbe_number": null, "onset_of_direct_absorption_at_1_per_μm_eV": 1.31, "onset_above_band_gap_eV": 0.14, "onset_of_direct_absorption_at_10_per_μm_eV": 1.87, "direct_absorption_at_589_nm_per_μm": 10, "efficiency_of_an_ideal_solar_cell_0.5_μm_thick_by_direct_absorption_percent": 27.9}, "ground_state": {"method": "r²SCAN+rVV10", "program": "dft", "energy_above_hull_meV_per_atom": 9, "magnetic_order": "none"}, "notes_on_the_results": {"notes": ["Every transition is moved up by 0.23 eV, which makes the least direct gap 1.24 eV, as in HSE06. The band gap in HSE06 is 1.17 eV, and without phonons nothing is absorbed between the two.", "The transition across r²SCAN+rVV10's least direct gap, at the zone-boundary point k = (0, 0.5, 0), is allowed: its Kane energy 2|p|²/m is 1.17 eV, as a mean over polarisations (0.00 along a, 3.5 along b and 0.00 along c).", "Some polarisation reaches 1 per μm at 1.24 eV, and at 1.64 eV all of them do, a spread of 0.40 eV. By axis, it is first reached at 1.46 eV along a, 1.24 eV along b and 1.64 eV along c.", "Up to 8 eV, the mean ε₂, smoothed by 0.1 eV, has peaks of 9.0 at 3.3 eV and 7.8 at 5.7 eV.", "Light of 589 nm lies above the direct gap, so the index there is the real part of a complex one, which we haven't tested and which can change fast with the wavelength. The mean index doesn't rise from 656 nm to 486, where it is 3.17 and 3.15, so it has no Abbe number.", "Sunlight (AM1.5G) offers 41.6 mA/cm² above the band gap of 1.17 eV, of which a film 500 nm thick on a mirror, with no reflection at its front, absorbs 34.9 by direct transitions. With only the radiative loss of a perfect absorber with that gap, a film's efficiency would be 27.9%.", "The remaining notes are on the crystal's structure and ground state.", "The crystal lies 9 meV per atom above another structure of this formula, a measured one (COD 2106986) in space group P2_1/c.", "At its size, the gap in r²SCAN+rVV10 is typically 20 to 40% too narrow, by our tests, and can be under half the real one."]}, "run_times": {"this_property": ["HSE06 single point with band energies (8 atoms, 72 k-points, bands at 3 k-points): 14 s on 16 vCPUs (AMD EPYC).", "r²SCAN+rVV10 single point with independent-particle optics (8 atoms, 80 k-points, 40-point k-mesh for the optics, 87 bands, k·p interpolation between the k-points): 1.7 min on 4 vCPUs (Intel Xeon).", "r²SCAN+rVV10 single point with independent-particle optics (8 atoms, 80 k-points, 1 k-point for the optics, 23 empty bands): 30 s on 4 vCPUs (Intel Xeon).", "Together these used 13 vCPU-minutes."]}}